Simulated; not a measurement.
{"formula": "Sr3Ce2ZrN6", "space_group": "C2/m", "property": "orbital make-up of the electronic states", "method": {"name": "r²SCAN, with Löwdin's projections of the states", "program": "our DFT code", "known_error": "In our tests on 61 crystals, our DFT code and VASP agreed within 0.05 eV on a centre and 1 point on a share nine times in ten, but another choice of orbitals often changes a share by 10 to 60% of itself, and typically moves a centre by 0.1 eV, or by 0.3 for an early metal's d and 0.7 for a metal's p."}, "notes": ["Our DFT code projects the states on free atoms' orbitals, made orthogonal by Löwdin's method, and our own script averages over energy, so counts and shares are approximate.", "A shell's centre is the mean energy of the middle 80% of its filled states, over all its element's atoms, and its marks are the means around their 10% and 90% points. Its count includes its share of the bonds, so a formally empty shell has one too.", "What a shell has below the lowest energy that is counted, as in the 2s bands of N, O and F, is left out, so its count can be short.", "Energies are from the valence-band top, and states are counted down to −12 eV. A shell may have gaps between its marks, so its centre is a mean and needn't be a level. Weight in a distant band can pull a mark far out, and the centre too.", "The shares of the highest filled and the lowest empty state are means over any states that are degenerate with them. Those within 0.3 eV can differ, since a flatter band nearby can outweigh that state.", "The rest of the states lies in shells that aren't named, such as most elements' outer s, or in no orbital, as between the atoms. Most metals' empty p shells aren't projected on, so their neighbours' counts and shares take in part of that weight.", "The empty d shell of Sr is projected on for the shares, and not for the counts.", "The d shells of Sr and Ce are wide enough to take in part of the neighbours' states, so their weight in the filled states can be too high.", "These states are calculated without spin–orbit coupling, which would split Ce 4f.", "The remaining notes are on the crystal's structure and ground state.", "The gap in r²SCAN is typically 20 to 30% too narrow, by our tests."], "values": {"filled_shells": {"Ce 5d": {"electrons_per_atom": 1.7, "centre_eV": -1.92, "lower_mark_eV": -4.0, "upper_mark_eV": -0.8}, "Ce 4f": {"electrons_per_atom": 0.9, "centre_eV": -0.74, "lower_mark_eV": -2.0, "upper_mark_eV": -0.2}, "Zr 4d": {"electrons_per_atom": 2.2, "centre_eV": -1.94, "lower_mark_eV": -4.9, "upper_mark_eV": -0.9}, "N 2p": {"electrons_per_atom": 4.2, "centre_eV": -1.35, "lower_mark_eV": -2.5, "upper_mark_eV": -0.3}}, "shares_within_0.3_eV_of_the_valence_band_top_percent": {"N 2p": 73, "Ce 4f": 12, "Sr 4d": 6, "Ce 5d": 3, "Zr 4d": 1, "the rest": 6}, "shares_within_0.3_eV_of_the_conduction_band_bottom_percent": {"Ce 4f": 73, "Sr 4d": 14, "Ce 5d": 6, "Zr 4d": 4, "N 2p": 2, "the rest": 1}, "shares_of_the_highest_filled_state_percent": {"N 2p": 77, "Ce 4f": 16, "Ce 5d": 2, "the rest": 6}, "shares_of_the_lowest_empty_state_percent": {"Sr 4d": 53, "Ce 5d": 26, "Zr 4d": 15, "N 2p": 3, "Ce 4f": 2, "the rest": 2}}, "structure": {"cell": {"a": 6.145, "b": 10.646, "c": 6.297, "beta": 108.96}, "sites": [["Sr", "2a", 0, 0, 0], ["Sr", "4g", 0, 0.3362, 0], ["Ce", "4h", 0, 0.1669, 0.5], ["Zr", "2d", 0, 0.5, 0.5], ["N", "4i", 0.249, 0, 0.7042], ["N", "8j", 0.2277, 0.3405, 0.7048]], "relaxed_in": "r²SCAN", "starting_structure": "a calculated one from the Alexandria database"}, "ground_state": {"method": "r²SCAN", "program": "our DFT code", "energy_above_hull_meV_per_atom": 9, "magnetic_order": "none"}, "run_times": {"this_property": ["Our DFT code, r²SCAN single point with density of states, 2 runs (12 atoms, 5×5×5 k-mesh, 1,210-point k-mesh for the density of states): 19 to 60 s each on 16 vCPUs.", "Of these, the runs added for the analysis of the shells (methods run: r²SCAN) used 5.1 vCPU-minutes.", "Of these, the runs added for the analysis of the band edges (methods run: r²SCAN) used 16 vCPU-minutes.", "A calculation may also rest on runs that weren't added for it."]}}